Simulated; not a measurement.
{"formula": "N2H9InP2O8", "space_group": "Fdd2", "property": "effective masses", "method": {"name": "r²SCAN without spin–orbit coupling or phonons, as the bare bands' conductivity masses, averaged over each edge's carriers at 300 K", "program": "The DFT code and BoltzTraP2 26.3.1", "known_error": "We have no test on bands as narrow as its holes', whose masses depend strongly on the functional, and whose real carriers often hop as small polarons, while in our tests the electrons' masses of 12 semiconductors were 8% off HSE06's."}, "notes": ["A carrier's mass is the harmonic mean over directions.", "The distance to the next band is the least at one k-point, among the states within 0.1 eV of the edge.", "Values are capped at 50 mₑ. A heavier mass is only rough, and the interpolation's noise can make it far too light.", "The remaining notes are on the crystal's structure and ground state.", "The gap in r²SCAN is typically 20 to 30% too narrow, by our tests."], "structure": {"cell": {"a": 9.055, "b": 17.662, "c": 9.842}, "sites": [["N", "16b", 0.0759, 0.101, 0], ["H", "8a", 0, 0, 0.7196], ["H", "16b", 0.0233, 0.3743, 0.5242], ["H", "16b", 0.0739, 0.0763, 0.905], ["H", "16b", 0.1606, 0.1395, -0.0059], ["H", "16b", 0.1474, 0.3107, 0.3232], ["In", "8a", 0, 0, 0.3567], ["P", "16b", 0.0339, 0.2989, 0.8758], ["O", "16b", 0.019, 0.1218, 0.3393], ["O", "16b", 0.0775, 0.2522, 0.751], ["O", "16b", 0.0806, 0.0538, 0.7248], ["O", "16b", 0.0905, 0.247, 0.4444]], "relaxed_in": "r²SCAN", "starting_structure": "a calculated one from the Materials Project"}, "values": {"electron_mass_mₑ": 0.47, "electron_masses_by_direction_mₑ": {"along c": 0.43, "along a": 0.48, "along b": 0.5}, "electron_density_of_states_mass_mₑ": 0.46, "effective_density_of_conduction_states_at_300_K_per_cm3": 7.9e+18, "conduction_bottom_at": "Γ", "distance_to_the_next_conduction_band_eV": 1.34, "hole_mass_mₑ": 11, "hole_masses_by_direction_mₑ": {"along a": 7.5, "along c": 7.8, "along b": "over 50"}, "hole_density_of_states_mass_mₑ": 16, "effective_density_of_valence_states_at_300_K_per_cm3": 1.6e+21, "valence_top_at": "Γ", "distance_to_the_next_valence_band_eV": 0.0}, "ground_state": {"method": "r²SCAN", "program": "dft", "energy_above_hull_meV_per_atom": 0, "magnetic_order": "none"}, "notes_on_the_results": {"notes": ["Holes, whose edge lies at Γ: 7.50 mₑ along a, 7.75 along c and 130 along b, with a harmonic mean of 11.1. Their density-of-states mass, with all bands and valleys, is 15.9 mₑ. At the edge's own wavevector, the next band lies 0.04 eV lower. Among the states within 0.1 eV of the edge, that vertical distance falls to zero."]}, "run_times": {"this_property": ["r²SCAN single point with band energies, 6 runs (44 atoms, 32 k-points): from 17 s (bands at 25 k-points) to 95 s (bands at 320 k-points) on 16 vCPUs (AMD EPYC), summing to 5.6 min.", "r²SCAN single point with band energies (44 atoms, 32 k-points, bands at 1 k-point): 30 s on 4 vCPUs (AMD EPYC).", "BoltzTraP2, band interpolation and Boltzmann transport (44 atoms, 9 bands, 393 irreducible k-points): 20 s on 4 vCPUs (Intel Xeon).", "Together these used 92 vCPU-minutes."]}}